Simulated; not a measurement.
{"formula": "Y2UPuP4", "space_group": "P2/m", "property": "band gap", "method": {"name": "HSE06, without phonons or spin–orbit coupling", "program": "dft", "known_error": "In our tests HSE06 closed several narrow gaps, of up to 0.3 eV, and an optical one of 0.75 eV. A zero can also be false where the real crystal has a lower symmetry."}, "notes": ["The remaining notes are on the crystal's structure and ground state.", "A partly filled 5f shell has several states in r²SCAN, and a calculation can end in one that is up to 0.1 eV per atom above the lowest, with another gap and another ranking of the magnetic orders. In our tests, r²SCAN's volumes for metals with moments on uranium, plutonium or americium ran from 6% too small to 15% too large.", "The ground state's moments on uranium and plutonium are the spins alone, without the orbital moments that spin–orbit coupling brings. The real moments on uranium and plutonium, and their order, may be quite different, and in many such metals they vanish.", "r²SCAN can give a metal moments that are too large, or that the real one lacks, and can choose the wrong order."], "caution": "Some of these results are doubtful; see the notes after them.", "structure": {"cell": {"a": 7.005, "b": 4.02, "c": 6.981, "beta": 109.14}, "sites": [["Y", "1a", 0, 0, 0], ["Y", "1e", 0.5, 0.5, 0], ["U", "1f", 0, 0.5, 0.5], ["Pu", "1g", 0.5, 0, 0.5], ["P", "2m", 0.249, 0, 0.7513], ["P", "2n", 0.2465, 0.5, 0.2509]], "relaxed_in": "r²SCAN", "starting_structure": "a calculated one from the Alexandria database"}, "values": {"band_gap_eV": 0.0}, "ground_state": {"method": "r²SCAN", "program": "dft", "energy_above_hull_meV_per_atom": 1, "band_gap_eV": 0.0, "band_gap_with_spin_orbit_eV": 0.0, "magnetic_order": "antiferromagnetic"}, "notes_on_the_results": {"notes": ["HSE06's state is the lower of two that were found with the d or f orbitals filled differently, by 13 meV per atom.", "The remaining notes are on the crystal's structure and ground state.", "Relaxing the crystal in its magnetic order failed or led to another order, so its structure is not its own minimum.", "DFT can miss strong correlation in the 5f bands of uranium and plutonium, so the real states at the Fermi level may be quite different."]}, "run_times": {"this_property": ["HSE06 single point with band energies (16 atoms, 40 k-points, bands at 8 k-points, spin-polarised): 40 min on 16 vCPUs (Intel Xeon).", "HSE06 single point with band energies (16 atoms, 40 k-points, bands at 8 k-points, spin-polarised): 23 min on 32 vCPUs (Intel Xeon).", "PBEsol+U single point, 3 runs (16 atoms, 8 k-points, spin-polarised): 11 s to 3.8 min each on 4 vCPUs, summing to 4.4 min.", "PBEsol+U search for the lowest filling of the orbitals (16 atoms, 8 k-points, spin-polarised, light settings): 3.7 min on 4 vCPUs (Intel Xeon).", "HSE06 single point with band energies, with its SCF unconverged, 4 runs (16 atoms, 40 k-points, bands at 8 k-points, spin-polarised): 1.9 to 5.0 min each on 32 vCPUs, summing to 13 min.", "Together these used 30 vCPU-hours."]}}